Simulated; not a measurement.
{"material": "amorphous Hf₆₉Al₂₆Si₅ oxynitride with 30% N", "family": "amorphous high-κ oxides", "design": {"base": "Hf", "second": "Si", "second_percent": 5, "third": "Al", "third_percent": 26, "fourth": null, "fourth_percent": 0, "nitrogen": 30}, "nominal_atomic_percent": {"Al": 9.9, "Hf": 26.27, "N": 18.58, "O": 43.34, "Si": 1.9}, "method": "One cell of this glass, which learned potentials quenched from the melt and DFT then relaxed. One cell's values scatter about the glass's. Springs kept the hot anions from pairing. So fast a quench leaves more disorder than a real glass has, and the composition may really crystallise or unmix. VASP then calculated the cells in r²SCAN+rVV10 at one k-point, without spin. A cell counts as relaxed if no force is over 0.15 eV/Å. A learned potential proposes how the ions follow a strain or a field, and directions in which it slides are pinned. That can leave one cell's modulus a fifth too high. The moduli are Voigt's averages, an upper bound. Neighbours are counted within 1.32 times the cation's usual distance to its three nearest anions, and their means are over the cations. The mean bond length averages each kind of bond's median. The formation energy is from the elements' crystals and molecules, whose runs had their own cutoff and k-meshes, with no correction. The electrons' responses are plain r²SCAN's. The spectrum is of independent electrons on a finer mesh, with the empty bands raised by HSE06's shift. Tauc's line is fitted where α is 30,000 to 200,000 per cm, and no gap is given where it ends well below the cells' lowest transitions. The index is at 633 nm, from ε∞ in a finite field, with that spectrum's dispersion.", "check_against_measurements": {"summary": "Against measurements on dense films and bulk glasses of oxides and oxynitrides, this method's mean error, and its root-mean-square error in a change, were: density 1% low and 5% (45 cases); Young's modulus 18% low and 21% (29 cases); index 1% high and 3% (34 cases); dielectric constant κ 3% low and 37% (76 cases); Tauc gap 13% low and 23% (31 cases, and 1 with no value). Over amorphous materials of all sorts, they were 1% high and 2% for 50 bond lengths, and 1% high and 13% for 53 coordination numbers. No formation energy or thermal conductivity was compared.", "properties": {"density": {"bar": "met", "least_change_taken_as_resolved": "12%"}, "Young's modulus": {"bar": "missed, with an error in a change of 21% (23% among films), against a bar of 11% and 64% for predicting no change", "least_change_taken_as_resolved": "26%"}, "refractive index": {"bar": "missed, with an error in a change of 4.1% among films, against a bar of 3.5% and 19% for predicting no change", "least_change_taken_as_resolved": "7%"}, "dielectric constant κ": {"bar": "missed, with an error in a change of 37% (45% among films), against a bar of 15% and 90% for predicting no change", "least_change_taken_as_resolved": "57%"}, "Tauc gap": {"bar": "missed, with an error in a change of 23%, against a bar of 9% and 39% for predicting no change", "least_change_taken_as_resolved": "26%"}, "mean bond length": {"bar": "missed, with an error in a change of 2.7% among films, against a bar of 2% and 22% for predicting no change", "least_change_taken_as_resolved": "4%"}, "mean coordination number": {"bar": "missed, with an error in a change of 13% (15% among films), against a bar of 10% and 69% for predicting no change", "least_change_taken_as_resolved": "17%"}}}, "atoms_in_the_cell": {"Al": 9, "Hf": 27, "N": 19, "O": 43, "Si": 2}, "density_g_per_cm3": 8.308, "youngs_modulus_gpa": 145.945, "mean_coordination": 5.526, "mean_bond_length_angstrom": 2.059, "formation_energy_ev_per_atom": -2.93, "static_dielectric_constant": 18.886, "refractive_index": 2.194, "tauc_gap_ev": 4.16, "bulk_modulus_gpa": 89.184, "shear_modulus_gpa": 59.46, "electronic_dielectric_constant": 4.619, "hse06_gap_between_levels_at_gamma_ev": 4.337, "failures": [], "structure_from_the_learned_potential": {"cubic_cell_side_angstrom": 10.701, "positions_angstrom": {"Al": [[5.83, 4.221, 2.888], [9.892, 8.773, 6.338], [6.549, 0.566, 9.434], [9.518, 2.757, 7.392], [0.812, 3.178, 4.782], [1.678, 0.121, 6.441], [3.399, 3.244, 3.456], [3.965, 6.595, 3.552], [9.362, 2.605, 10.096]], "Hf": [[4.558, 3.398, 0.138], [2.231, 9.05, 3.292], [9.407, 6.076, 6.597], [0.649, 6.401, 4.064], [1.583, 4.99, 6.991], [4.588, 6.626, 8.666], [3.969, 9.988, 8.717], [1.098, 7.615, 8.53], [6.873, 0.868, 6.548], [7.217, 2.079, 1.551], [9.763, 10.525, 8.89], [0.345, 3.438, 1.725], [6.647, 4.302, 7.928], [4.754, 8.937, 0.887], [7.713, 9.697, 3.415], [1.485, 2.645, 9.596], [3.071, 8.083, 6.096], [9.948, 0.803, 4.846], [10.121, 0.171, 1.373], [2.708, 0.924, 1.275], [5.147, 0.955, 3.64], [9.987, 7.703, 0.984], [7.171, 5.985, 0.501], [2.512, 5.908, 0.919], [6.249, 7.766, 6.102], [4.157, 2.303, 7.199], [8.215, 3.585, 4.688]], "N": [[6.397, 4.14, 1.142], [4.247, 2.183, 2.076], [2.425, 9.791, 5.137], [6.681, 2.618, 3.537], [2.457, 7.207, 4.333], [0.359, 7.305, 6.055], [10.68, 3.988, 10.32], [4.132, 4.876, 3.078], [9.039, 6.379, 10.382], [6.374, 10.438, 4.948], [0.78, 1.63, 0.647], [0.032, 5.74, 8.201], [0.995, 6.761, 10.48], [10.492, 1.768, 8.659], [8.664, 1.856, 5.976], [9.35, 5.656, 4.529], [4.861, 8.499, 7.395], [5.333, 0.772, 7.982], [2.781, 6.496, 7.635]], "O": [[5.815, 5.972, 6.925], [3.957, 2.234, 4.934], [5.723, 9.887, 10.093], [8.291, 3.228, 8.734], [9.039, 2.913, 1.227], [1.027, 1.558, 5.452], [4.9, 3.598, 8.666], [6.944, 5.222, 3.869], [8.075, 4.517, 6.515], [10.598, 10.437, 6.696], [10.077, 8.625, 8.211], [3.138, 10.132, 0.053], [7.397, 7.772, 4.09], [7.868, 0.044, 8.214], [6.141, 7.539, 1.163], [8.289, 7.733, 6.62], [4.839, 7.555, 4.754], [9.278, 9.579, 4.809], [3.955, 8.034, 9.903], [10.566, 3.808, 6.389], [2.788, 0.832, 7.613], [2.368, 3.88, 0.619], [1.718, 2.817, 3.19], [3.89, 10.143, 2.566], [10.526, 9.514, 10.579], [1.119, 10.567, 2.479], [3.471, 7.51, 1.976], [8.566, 6.47, 2.117], [8.836, 9.177, 1.755], [0.914, 5.333, 2.255], [6.47, 5.808, 9.314], [2.409, 3.434, 7.839], [1.696, 4.703, 4.983], [6.184, 1.922, 10.506], [8.694, 0.852, 10.543], [10.001, 2.97, 3.811], [3.311, 1.872, 10.137], [2.178, 9.179, 7.81], [0.461, 7.919, 2.694], [6.453, 0.122, 2.169], [4.066, 5.444, 10.41], [8.951, 0.709, 3.005], [6.105, 2.796, 6.494]], "Si": [[10.426, 5.587, 9.872], [8.1, 6.369, 3.653]]}}, "structure_relaxed_by_dft": {"cubic_cell_side_angstrom": 10.667, "positions_angstrom": {"Al": [[5.812, 4.182, 2.876], [9.855, 8.731, 6.294], [6.476, 0.565, 9.369], [9.511, 2.729, 7.336], [0.814, 3.15, 4.754], [1.649, 0.127, 6.492], [3.375, 3.269, 3.465], [3.966, 6.603, 3.547], [9.36, 2.588, 10.034]], "Hf": [[4.557, 3.395, 0.143], [2.202, 9.052, 3.309], [9.38, 6.054, 6.594], [0.664, 6.359, 4.033], [1.598, 5.023, 6.941], [4.587, 6.63, 8.654], [3.895, 9.993, 8.749], [1.117, 7.618, 8.562], [6.848, 0.869, 6.509], [7.245, 2.041, 1.533], [9.709, 10.457, 8.846], [0.363, 3.407, 1.679], [6.631, 4.285, 7.904], [4.714, 8.937, 0.911], [7.672, 9.645, 3.37], [1.52, 2.524, 9.494], [3.08, 8.09, 6.092], [9.953, 0.775, 4.769], [10.098, 0.117, 1.352], [2.693, 0.966, 1.328], [5.125, 0.967, 3.629], [9.969, 7.622, 0.99], [7.142, 5.951, 0.509], [2.55, 5.876, 0.943], [6.227, 7.782, 6.098], [4.125, 2.324, 7.168], [8.201, 3.57, 4.659]], "N": [[6.384, 4.106, 1.135], [4.245, 2.205, 2.096], [2.42, 9.8, 5.156], [6.676, 2.589, 3.516], [2.459, 7.191, 4.345], [0.353, 7.265, 6.007], [0.051, 3.918, 10.222], [4.116, 4.888, 3.026], [9.031, 6.286, 10.355], [6.332, 10.384, 4.93], [0.785, 1.587, 0.628], [0.067, 5.741, 8.172], [1.013, 6.694, 10.468], [10.454, 1.713, 8.595], [8.652, 1.834, 5.923], [9.327, 5.623, 4.506], [4.834, 8.5, 7.416], [5.264, 0.776, 7.931], [2.768, 6.529, 7.632]], "O": [[5.783, 5.978, 6.916], [3.933, 2.263, 4.94], [5.657, 9.877, 10.063], [8.291, 3.226, 8.677], [9.019, 2.958, 1.184], [1.022, 1.56, 5.471], [4.876, 3.597, 8.642], [6.912, 5.191, 3.846], [8.027, 4.52, 6.472], [10.528, 10.397, 6.662], [10.034, 8.571, 8.163], [3.066, 10.084, 0.118], [7.364, 7.74, 4.076], [7.81, 0.044, 8.194], [6.109, 7.526, 1.154], [8.255, 7.718, 6.585], [4.829, 7.569, 4.746], [9.255, 9.531, 4.749], [3.889, 8.026, 9.89], [10.527, 3.834, 6.349], [2.675, 0.928, 7.708], [2.402, 3.848, 0.61], [1.725, 2.763, 3.148], [3.841, 10.156, 2.586], [10.519, 9.424, 10.528], [1.041, 10.582, 2.599], [3.452, 7.52, 1.996], [8.527, 6.444, 2.106], [8.803, 9.114, 1.726], [0.905, 5.305, 2.225], [6.48, 5.786, 9.281], [2.413, 3.494, 7.832], [1.73, 4.652, 4.925], [6.197, 1.914, 10.459], [8.714, 0.849, 10.533], [9.983, 2.93, 3.774], [3.345, 1.815, 10.145], [2.136, 9.22, 7.789], [0.473, 7.892, 2.686], [6.393, 0.091, 2.149], [4.102, 5.448, 10.403], [8.875, 0.706, 2.938], [6.081, 2.786, 6.475]], "Si": [[10.433, 5.523, 9.832], [8.068, 6.338, 3.648]]}}, "run_times": ["melt and quench on the learned potential PET-MAD-S 1.6 (with VASP's single points, to correct its pressure), 6 runs (97 to 100 atoms): 4,924 to 9,415 s each on 4 vCPUs (AMD EPYC, Intel Xeon).", "r²SCAN+rVV10 relaxation in VASP, 6 runs (97 to 100 atoms): 267 to 499 s each on 16 vCPUs (AMD EPYC, Intel Xeon).", "r²SCAN response to a field in VASP, 4 runs (97 to 100 atoms): 1,300 to 1,795 s each on 16 vCPUs (AMD EPYC).", "r²SCAN+rVV10 force constants in VASP, 4 runs (97 to 100 atoms): 434 to 834 s each on 16 vCPUs (AMD EPYC, Intel Xeon).", "r²SCAN+rVV10 elastic constants in VASP, 6 runs (97 to 100 atoms): 619 to 1,281 s each on 16 vCPUs (AMD EPYC, Intel Xeon).", "HSE06 levels in VASP, 4 runs (97 to 100 atoms): 192 to 241 s each on 16 vCPUs (AMD EPYC, Intel Xeon).", "r²SCAN optical spectrum in VASP, 4 runs (97 to 100 atoms): 387 to 622 s each on 16 vCPUs (AMD EPYC, Intel Xeon)."]}